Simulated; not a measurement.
{"formula": "CdTe", "space_group": "F-43m", "property": "a dopant's or impurity's charge states, levels and formation energy", "of": {"defect": "F on Te's site"}, "series": ["Guests on Te's site in CdTe (F-43m)", "F on Te's site in different crystals"], "results": {"r²SCAN+rVV10": {"method": {"name": "r²SCAN+rVV10 supercell at one k-point, searched from several starting structures in PBEsol, corrected for its size, and set against HSE06's band edges, with the energies of the states that are stable or nearly so from a larger supercell of 128 atoms at four k-points", "program": "VASP 6.6.1 for the supercells and the alignment of the band edges, and our DFT code for the host's permittivities, gap in HSE06 and competing phases, with our own scripts for the search, the relaxations and the size correction", "known_error": "As it's run here, 16 levels of single donors were 0.12 eV from measured ones on average, or 39% of their mean depth. It gave no value for 4 more, which may be the harder ones. The tests of the method as it's run here weren't blind: the calculation, and our rules for which values count, were refined after results on those cases had been seen, though nothing was fitted to them. With earlier builds and no larger supercell, a blind test missed our pass mark on 20 donors, whose depths were 0.15 eV from measured ones on average (75% of the mean depth). Formation energies were checked only for 8 interstitial 3d metals in Si, and were 0.43 eV (16%) from measured ones on average, and mostly too low.", "formation_energies": "They are VASP's, all raised by 0.01 eV, which is our DFT code's difference from it on single points at a charge of +1, each with its own elements. That is because VASP's PAW files here are lighter."}, "values": {"host_band_gap_in_HSE06_eV": 1.57, "stable_charges": [1, -1], "transition_levels": [{"charges": "+1/-1", "above_valence_band_eV": 1.17, "below_conduction_band_eV": 0.4}], "formation_energy_with_fermi_level_at_valence_band_top_eV": {"+1": 0.57, "0": 2.05, "-1": 2.91}, "formation_energy_with_fermi_level_in_mid_gap_eV": 1.36, "growth_for_these_energies": {"favours_the_defect": "most", "chemical_potentials_from_elements_at_0_K_eV": {"F": -3.8, "Te": -1.03}, "in_equilibrium_with": ["elemental Cd", "solid CdF₂ from the Materials Project"]}, "capture_of_a_carrier": {"check_of_the_relaxation_energy": {"method": "r²SCAN+rVV10 in VASP, on its own structures, corrected for each cell's size", "in_the_first_supercell_at_one_k_point_eV": 0.42, "in_128_atoms_with_four_k_points_eV": 0.4}, "charge_before": -1, "captures": "hole", "zero_phonon_line_eV": 0.86, "relaxation_energy_eV": 0.42, "mean_phonon_energy_meV": null, "huang_rhys_factor": null, "emission_peak_if_radiative_eV": 0.44, "emission_width_at_300_K_eV": null}}, "bader_charges": {"method": "Bader's partition of r²SCAN+rVV10's density in our DFT code, on VASP's structures and spins, in units of e. They are usually much smaller than formal charges.", "by_the_cell's_charge": {"+1": {"guest": -0.78, "atom_that_it_replaces": -0.61, "nearest_neighbours": [{"element": "Cd", "count": 2, "mean_charge": 0.84, "in_the_perfect_crystal": 0.61}]}, "−1": {"guest": -0.82, "atom_that_it_replaces": -0.61, "nearest_neighbours": [{"element": "Cd", "count": 2, "mean_charge": 0.8, "in_the_perfect_crystal": 0.61}]}}}, "second_code": {"method": "Our DFT code repeated the stable states in r²SCAN+rVV10 as single points on VASP's structures and spins, with its own PAW files and its own energies of the elements. It then searched each for a lower electronic state, with the spin free and the atoms held. The structures, the band edges, any change in a larger supercell and any hydrogen-like estimate are taken from the first calculation, so those aren't checked.", "levels_above_valence_band": {"(+1/−1)": {"VASP_eV": 1.17, "dft_eV": 1.21, "difference_as_percent_of_the_gap": 2.3}}, "formation_energy_from_the_elements_in_mid_gap": {"VASP_eV": -1.43, "dft_eV": -1.41, "difference_as_percent": 0.8}, "search_by_charge": {"+1": "It found no state more than 0.05 eV lower.", "−1": "It found no state more than 0.05 eV lower."}}}, "HSE06": {"method": {"name": "HSE06 supercell at one k-point, with the atoms relaxed from where r²SCAN+rVV10 left them after a search in PBEsol, and corrected for its size, with r²SCAN+rVV10's changes of energy in a larger supercell of 128 atoms at four k-points", "program": "Our DFT code, after the semilocal runs in VASP 6.6.1, with our own scripts for the search, the relaxations and the size correction", "known_error": "As it's run here, 19 levels of single donors were 0.10 eV from measured ones on average, or 32% of their mean depth. It gave no value for 1 more, which may be the harder ones. The tests of the method as it's run here weren't blind: the calculation, and our rules for which values count, were refined after results on those cases had been seen, though nothing was fitted to them. With an earlier build of VASP, no larger supercell and the atoms held, a blind test missed our pass mark on 20 donors, whose depths were 0.13 eV from measured ones on average (59% of the mean depth)."}, "values": {"host_band_gap_eV": 1.58, "stable_charges": [1, -1], "transition_levels": [{"charges": "+1/-1", "above_valence_band_eV": 1.37, "below_conduction_band_eV": 0.2}]}}, "DD-RSH-CAM": {"method": {"name": "DD-RSH-CAM supercell at one k-point, with the atoms relaxed from where r²SCAN+rVV10 left them after a search in PBEsol, and corrected for its size, with r²SCAN+rVV10's changes of energy in a larger supercell of 128 atoms at four k-points", "program": "Our DFT code, after the semilocal runs in VASP 6.6.1, with our own scripts for the search, the relaxations and the size correction", "known_error": "As it's run here, 20 levels of single donors were 0.15 eV from measured ones on average, or 50% of their mean depth, and mostly too deep. The tests of the method as it's run here weren't blind: the calculation, and our rules for which values count, were refined after results on those cases had been seen, though nothing was fitted to them. With an earlier build of VASP, no larger supercell and the atoms held, a blind test missed our pass mark on 17 donors, whose depths were 0.19 eV from measured ones on average (79% of the mean depth)."}, "values": {"host_band_gap_eV": 1.96, "stable_charges": [1, -1], "transition_levels": [{"charges": "+1/-1", "above_valence_band_eV": 1.51, "below_conduction_band_eV": 0.45}]}}}, "formation_energy_from_the_elements_in_mid_gap": {"about": "The guest comes from its element at 0 K, and any atom that it replaces returns to its own, so no compound limits their chemical potentials. The Fermi level is in the middle of HSE06's gap, and each method has its own lowest charge there. The elements have r²SCAN's structures and magnetic orders in each method, but for weak moments and moves worth under 0.05 eV, and any change that r²SCAN found in a larger supercell is added in each. Unless it's noted otherwise, the r²SCAN and rev-vdW-DF2 values are VASP's, shifted by our DFT code's difference from it on single points in r²SCAN. The HSE06 value comes from the same code and supercells as its levels, with no dispersion forces. The rev-vdW-DF2 value comes from single points in VASP on r²SCAN's structures and spins, at each charge within 0.5 eV of the lowest in r²SCAN. HSE06's and rev-vdW-DF2's formation energies haven't been checked against measurements.", "r²SCAN+rVV10": {"program": "VASP, shifted towards our DFT code", "charge": 1, "energy_eV": -1.41}, "HSE06": {"program": "our DFT code", "charge": 1, "energy_eV": -1.44, "by_charge_with_fermi_level_at_valence_band_top_eV": {"+1": -2.23, "−1": 0.51}}, "rev-vdW-DF2": {"program": "VASP, shifted towards our DFT code", "charge": 1, "energy_eV": -1.51}, "agreement": {"on_the_sign": "they agree", "spread_eV": 0.1, "spread_as_percent_of_the_mean_size": 7}}, "explaining_quantities": {"about": "These are for the first supercell, and the charges that came out stable, except those whose energy is only an estimate. Each functional relaxes from the last one's structure, and stops once it's predicted to gain under 8 meV more (16 in r²SCAN, after its first step), so distances may be a few hundredths of an Å off its own minimum, or still the last one's. One k-point can split bonds that should be equal, by as much as 6% for a soft centre in a narrow gap, and so a splitting of that size doesn't show a real distortion. A guest's move off its site may be false too. Orbitals are Kohn–Sham ones at the supercell's one k-point, which misses the band edges, and count from that functional's own valence-band top with no correction for the cell's charge, so they aren't transition levels. The nearest atoms needn't all be bonded.", "host_band_edges_on_r²SCAN+rVV10's_structure_with_the_mean_potentials_aligned": {"r²SCAN+rVV10": {"valence_band_top_eV": 0.0, "conduction_band_bottom_eV": 1.18}, "HSE06": {"valence_band_top_eV": -0.25, "conduction_band_bottom_eV": 1.32}}, "host_static_permittivity_in_r²SCAN_principal_values": [10.4, 10.4, 10.4], "r²SCAN+rVV10": {"moments_and_shares": "within VASP's atomic spheres", "nearest_atoms_of_the_replaced_atom_Å": {"Cd": [2.81, 2.82, 2.83, 2.83]}, "by_charge": {"+1": {"nearest_atoms_Å": {"Cd": [2.21, 2.21, 3.97], "Te": [4.0]}, "guest_off_its_site_Å": 0.89, "largest_move_of_a_host_atom_Å": 0.61, "the_cell's_moment_μB": 0, "highest_filled_orbital": {"eV": -0.14, "percent_on_the_guest": 0}, "lowest_empty_orbital": {"eV": 1.94, "percent_on_the_guest": 2}}, "-1": {"nearest_atoms_Å": {"Cd": [2.23, 2.24, 2.92, 3.07]}, "guest_off_its_site_Å": 1.22, "largest_move_of_a_host_atom_Å": 1.01, "the_cell's_moment_μB": 0, "highest_filled_orbital": {"eV": 0.19, "percent_on_the_guest": 6}, "lowest_empty_orbital": {"eV": 2.09, "percent_on_the_guest": 2}}}}, "HSE06": {"moments_and_shares": "Hirshfeld's and Voronoi's, in our DFT code", "nearest_atoms_of_the_replaced_atom_Å": {"Cd": [2.81, 2.82, 2.83, 2.83]}, "by_charge": {"+1": {"no_atom_moved_in_this_functional": true, "nearest_atoms_Å": {"Cd": [2.21, 2.21, 3.97], "Te": [4.0]}, "guest_off_its_site_Å": 0.89, "largest_move_of_a_host_atom_Å": 0.61, "the_cell's_moment_μB": 0, "highest_filled_orbital": {"eV": -0.17, "percent_on_the_guest": 0}, "lowest_empty_orbital": {"eV": 2.41, "percent_on_the_guest": 4}}, "-1": {"nearest_atoms_Å": {"Cd": [2.23, 2.24, 2.95, 3.1]}, "guest_off_its_site_Å": 1.22, "largest_move_of_a_host_atom_Å": 0.99, "the_cell's_moment_μB": 0, "highest_filled_orbital": {"eV": 0.31, "percent_on_the_guest": 6}, "lowest_empty_orbital": {"eV": 2.54, "percent_on_the_guest": 2}}}}, "DD-RSH-CAM": {"moments_and_shares": "Hirshfeld's and Voronoi's, in our DFT code", "nearest_atoms_of_the_replaced_atom_Å": {"Cd": [2.81, 2.82, 2.83, 2.83]}, "by_charge": {"+1": {"nearest_atoms_Å": {"Cd": [2.2, 2.2, 3.93], "Te": [4.0]}, "guest_off_its_site_Å": 0.87, "largest_move_of_a_host_atom_Å": 0.58, "the_cell's_moment_μB": 0, "highest_filled_orbital": {"eV": -0.18, "percent_on_the_guest": 0}, "lowest_empty_orbital": {"eV": 2.76, "percent_on_the_guest": 5}}, "-1": {"nearest_atoms_Å": {"Cd": [2.18, 2.19, 2.96, 3.12]}, "guest_off_its_site_Å": 1.24, "largest_move_of_a_host_atom_Å": 0.97, "the_cell's_moment_μB": 0, "highest_filled_orbital": {"eV": 0.38, "percent_on_the_guest": 6}, "lowest_empty_orbital": {"eV": 2.91, "percent_on_the_guest": 2}}}}}, "structure": {"host": {"relaxed_in": "r²SCAN+rVV10", "relaxed_by": "our DFT code", "cell": {"a": 6.517}, "sites": [["Cd", "4a", 0, 0, 0], ["Te", "4c", 0.25, 0.25, 0.25]], "starting_structure": "a measured one from the Crystallography Open Database"}, "defect_in_r²SCAN+rVV10": {"supercell_vectors_Å": [[9.775, 0.0, -9.775], [0.0, 9.775, -9.775], [9.775, 9.775, 0.0]], "the_16_nearest_atoms_from_the_guest_by_charge_Å": {"+1": [["Cd", -1.48, -0.83, -1.42], ["Cd", 1.43, -0.83, 1.47], ["Cd", 1.91, 2.92, -1.9], ["Te", 0.03, -2.4, -3.19], ["Te", 3.2, -2.41, -0.03], ["Te", -3.26, -2.37, 0.11], ["Te", -0.1, -2.37, 3.26], ["Cd", -2.01, 2.91, 2.02], ["Te", -3.18, 0.74, -3.11], ["Te", 3.11, 0.74, 3.18], ["Te", 3.21, 0.85, -3.2], ["Cd", 1.64, -4.11, -1.63], ["Cd", -1.71, -4.09, 1.72], ["Te", -3.32, 0.86, 3.33], ["Cd", 1.58, -0.74, -4.87], ["Cd", 4.89, -0.75, -1.57]], "-1": [["Cd", -1.55, -0.58, -1.5], ["Cd", 1.51, -0.55, 1.56], ["Cd", 0.94, 2.61, -0.89], ["Cd", -1.04, 2.67, 1.1], ["Te", 0.04, -2.08, -3.26], ["Te", 3.29, -2.07, -0.01], ["Te", -3.31, -2.09, 0.08], ["Te", -0.05, -2.09, 3.34], ["Cd", 1.66, -3.7, -1.63], ["Cd", -1.67, -3.71, 1.71], ["Te", 3.06, 1.43, -3.01], ["Te", -3.07, 1.41, 3.11], ["Te", -3.17, 1.15, -3.13], ["Te", 3.15, 1.15, 3.2], ["Cd", 1.7, -0.3, -4.75], ["Cd", 4.81, -0.29, -1.65]]}}}, "notes": {"on all the methods": ["Charges from +1 to −1 were calculated, in a supercell of 54 atoms whose images lie 13.8 Å apart. There, at one mean-value k-point, away from Γ, VASP relaxed 45 defect structures with PBEsol, and then, with r²SCAN+rVV10, the best at each charge that the defect held. A relaxation stops, often at its first step in the second functional, once it is predicted to gain under 4 meV more in the first or 8 meV in the second (16 after its first step), and that gain is counted. One that runs out of steps may have up to 50 meV left. The size correction (after Kumagai and Oba) uses a static permittivity of 10.4. Of the structures in PBEsol, 28 began from random distortions, at charges of +1, 0 and −1. Where PBEsol left other forms near the best there, the lowest few were relaxed in r²SCAN+rVV10 too. Last, six in PBEsol began from the best structure of a nearby charge. That stage found no clearly lower state that is counted. Since the first supercell's size can decide between close structures, one more of them, at a charge of −1, was relaxed in r²SCAN+rVV10 in a larger one too. No clearly lower state came of that.", "Only the nearest neighbours are listed, so longer bonds may be left out.", "Every value leaves out spin–orbit coupling, which in r²SCAN+rVV10 narrows the host's gap by 0.26 eV (22%).", "The host was relaxed with its symmetry kept. On a coarser k-mesh that both codes took, VASP's gap with the supercell's PAW files differs from our DFT code's in HSE06 by −0.092 eV (−5.8%), and in DD-RSH-CAM by −0.060 eV (−3.1%). The conduction-band bottom is set by our DFT code's gap, so depths below it from VASP's cells would change by as much against VASP's own.", "DD-RSH-CAM's share of exact exchange comes from the electronic permittivity in r²SCAN, and wasn't made self-consistent. Fitted to the screening in the random-phase approximation on r²SCAN's bands, its inverse range is 1.14 Å⁻¹.", "The search can still miss a lower structure. In 91 settled defects of a random sample, twelve further random starting structures at each charge that they held lowered the least energy at some Fermi level by over 0.1 eV in 11, in r²SCAN's first supercell. The median of those falls was 0.4 eV (17% of the gap), and the largest 1.9 eV. Counting unstable charges too, 27 of 424 states fell by over 0.1 eV. This record's values include no such further random structures.", "To scale any error here, 0.1 eV is 6.3% of this crystal's gap in HSE06. The tests and other runs of ours that the methods' notes cite mostly used earlier builds of the programs."], "on r²SCAN+rVV10": ["Aligned by the mean electrostatic potential, HSE06's valence-band top lies 0.25 eV below r²SCAN+rVV10's, and its conduction-band bottom 0.15 eV above r²SCAN+rVV10's, whose gap is 1.18 eV with the supercell's settings. Unless it is said below, a deep level stays put while those edges move, so its depth changes by that edge's shift.", "With r²SCAN+rVV10, VASP also relaxed the states that are stable or nearly so in a larger supercell, of 128 atoms whose images lie 18.4 Å apart, and corrected them likewise. That changed their energies by +0.03 eV at +1, −0.03 eV at 0 and −0.02 eV at −1. In that cell they and the perfect crystal were last relaxed with four k-points in place of one, which by itself changed their energies by up to 0.03 eV. The results include those changes, while the structures and the relaxation that follows a capture are the first cell's. Any other charge takes the change of the nearest one that was repeated. Counting from the valence-band top, the first cell alone gave (+1/−1) at 1.20 eV.", "The level (+1/−1) takes more than one electron at once (negative U), and there the charge 0 lies 0.31 eV higher.", "At a charge of +1, it has 2 Cd at 2.21 Å, where Te had 4 Cd at 2.82 Å (of which 2 Cd are now 3.97 to 4.07 Å away), and lies 0.9 Å off the site. At a charge of −1, it has 3 Cd at 2.23 to 2.92 Å, where Te had 4 Cd at 2.82 Å (of which 1 Cd is now 3.07 Å away), and lies 1.2 Å off the site, and 2 Cd atoms have moved 0.8 to 1.0 Å towards the defect's site.", "At a charge of −1 the defect can capture a hole from the valence-band top, which frees 0.86 eV. The atoms then move, by 12.6 amu^½ Å in mass-weighted distance, and give 0.42 eV to phonons, so the emission peaks at 0.44 eV. Of that relaxation, 0.05 eV is the correction for the cell's size, mostly for the ions' polarisation beyond it. The motion and its forces are only those within the cell. The two states' parabolas cross 0.12 eV up, which is the classical barrier to capture without light. Any error in HSE06's gap passes into these energies. This capture is at the level (0/−1), 0.86 eV above the valence-band top and 0.72 eV below the conduction-band bottom. That isn't among the levels above, since the state at a charge of 0 misses being stable by 0.31 eV where it comes nearest. In that state, with one unpaired electron and 34% of the atoms' spin on two Cd, it has 3 Cd at 2.29 to 2.46 Å, where Te had 4 Cd at 2.82 Å (of which 1 Cd is now 3.20 Å away), and lies 0.6 Å off the site. With the atoms held, the captured hole's level lies near its band as the supercell's own run has that, which needn't be at the edge from which these energies count. So it may be mixed with that band's states, which would weaken the forces, and the phonons' energy, the Huang–Rhys factor and any emission's width aren't settled. In our tests of an earlier version of this method in GaN, emission peaks were 0.15 to 0.9 eV too low, or 4 to 26% of its gap.", "F₂ is taken as no richer than at 1000 K and 1 bar, and all else is at 0 K.", "The chemical potentials rest on energies at 0 K in r²SCAN+rVV10, by our DFT code, of the elements, the host and any competing phases, each relaxed within its symmetry and searched for lower magnetic states in small cells. Those phases were picked from lists of known and predicted crystals by earlier calculations and learned potentials' estimates, so one may have been missed. Unmeasured cells that seem to be only the host with a little of the guest weren't counted."], "on HSE06": ["Our DFT code then relaxed the perfect cell and three of the defect's structures in HSE06, on the same lattice but without dispersion forces. The perfect cell's atoms hardly moved. The valence-band top is the perfect cell's highest level, moved by HSE06's step from its k-point to the true top, and the gap of 1.6 eV is HSE06's by our DFT code.", "At each structure's end our DFT code searched for a lower electronic state, with the net spin free. The atoms were held in that search, so it can miss a state that is lower only once they have moved. For the states that count it found none more than 0.03 eV lower.", "With r²SCAN+rVV10, VASP also relaxed the states that are stable or nearly so in a larger supercell, of 128 atoms whose images lie 18.4 Å apart, and corrected them likewise. That changed their energies by +0.03 eV at +1, −0.03 eV at 0 and −0.02 eV at −1. In that cell they and the perfect crystal were last relaxed with four k-points in place of one, which by itself changed their energies by up to 0.03 eV. HSE06 wasn't run in that cell, and its energies at those charges are given the same changes. Any other charge takes the change of the nearest one that was repeated.", "As the Fermi level rises through the gap, the defect's charge goes from +1 to −1. (+1/−1) lies 1.37 eV above the valence-band top and 0.20 eV below the conduction-band bottom. It takes more than one electron at once (negative U), and there the charge 0 lies 0.19 eV higher by a hydrogen-like estimate.", "Counting from the valence-band top, the study from r²SCAN+rVV10's energies, in the same gap, has (+1/−1) at 1.17 eV.", "At a charge of +1, it has 2 Cd at 2.21 Å, where Te had 4 Cd at 2.82 Å (of which 2 Cd are now 3.97 to 4.07 Å away), and lies 0.9 Å off the site. At a charge of −1, it has 3 Cd at 2.23 to 2.95 Å, where Te had 4 Cd at 2.82 Å (of which 1 Cd is now 3.10 Å away), and lies 1.2 Å off the site, and 2 Cd atoms have moved 0.8 to 1.0 Å towards the defect's site.", "The defect's own relaxation in HSE06 gained 0.00 eV at +1, 0.03 eV at 0 and 0.01 eV at −1."], "on DD-RSH-CAM": ["Our DFT code then relaxed the perfect cell and three of the defect's structures in DD-RSH-CAM, on the same lattice but without dispersion forces. The perfect cell's atoms hardly moved. The valence-band top is the perfect cell's highest level, moved by DD-RSH-CAM's step from its k-point to the true top, and the gap of 2.0 eV is DD-RSH-CAM's by our DFT code. DD-RSH-CAM's share of exact exchange falls from 100% at short range to 13% at long range, which is the inverse of the crystal's electronic permittivity, and is half way between at 0.4 Å.", "At each structure's end our DFT code searched for a lower electronic state, with the net spin free. The atoms were held in that search, so it can miss a state that is lower only once they have moved. For the states that count it found none more than 0.03 eV lower.", "With r²SCAN+rVV10, VASP also relaxed the states that are stable or nearly so in a larger supercell, of 128 atoms whose images lie 18.4 Å apart, and corrected them likewise. That changed their energies by +0.03 eV at +1, −0.03 eV at 0 and −0.02 eV at −1. In that cell they and the perfect crystal were last relaxed with four k-points in place of one, which by itself changed their energies by up to 0.03 eV. DD-RSH-CAM wasn't run in that cell, and its energies at those charges are given the same changes. Any other charge takes the change of the nearest one that was repeated.", "As the Fermi level rises through the gap, the defect's charge goes from +1 to −1. (+1/−1) lies 1.51 eV above the valence-band top and 0.45 eV below the conduction-band bottom. It takes more than one electron at once (negative U), and there the charge 0 lies 0.38 eV higher.", "Counting from the valence-band top, the study from r²SCAN+rVV10's energies, in HSE06's gap of 1.6 eV, has (+1/−1) at 1.17 eV. That puts (+1/−1) 0.40 eV below HSE06's conduction-band bottom.", "At a charge of +1, it has 2 Cd at 2.20 Å, where Te had 4 Cd at 2.82 Å (of which 2 Cd are now 3.93 to 4.01 Å away), and lies 0.9 Å off the site. At a charge of −1, it has 3 Cd at 2.18 to 2.96 Å, where Te had 4 Cd at 2.82 Å (of which 1 Cd is now 3.12 Å away), and lies 1.2 Å off the site, and 2 Cd atoms have moved 0.8 to 1.0 Å towards the defect's site.", "The defect's own relaxation in DD-RSH-CAM gained 0.02 eV at +1, 0.01 eV at 0 and 0.03 eV at −1.", "The following capture's numbers are only for information, and aren't settled, since one of its two states isn't counted as stable. At a charge of −1 the defect can capture a hole from the valence-band top, which frees 1.13 eV. The atoms then move, by 11.8 amu^½ Å in mass-weighted distance, and give 0.52 eV to phonons, so the emission peaks at 0.61 eV. Of that relaxation, 0.06 eV is the correction for the cell's size, mostly for the ions' polarisation beyond it. The motion and its forces are only those within the cell. By the forces that set off that motion, the phonons' mean energy is 14 meV, and so the Huang–Rhys factor is 37. That makes the band 0.20 eV wide at half its height in the cold, and 0.39 eV at 300 K. The two states' parabolas cross 0.18 eV up, which is the classical barrier to capture without light. Any error in DD-RSH-CAM's gap passes into these energies. This capture is at the level (0/−1), 1.13 eV above the valence-band top and 0.83 eV below the conduction-band bottom. That isn't among the levels above, since the state at a charge of 0 misses being stable by 0.38 eV where it comes nearest. In that state, with one unpaired electron and 42% of the atoms' spin on two Cd, it has 3 Cd at 2.29 to 2.47 Å, where Te had 4 Cd at 2.82 Å (of which 1 Cd is now 3.24 Å away), and lies 0.7 Å off the site."]}, "run_times": ["HSE06 single point, with a search for lower states, in our DFT code (54 atoms): 723 s on 8 vCPUs (AMD EPYC).", "HSE06 relaxation, with a search for lower states, in our DFT code, 4 runs (54 atoms): 964 to 1,786 s each on 8 vCPUs (AMD EPYC, Intel Xeon).", "HSE06 band edges of the host in our DFT code (2 atoms): 12 s on 16 vCPUs (AMD EPYC).", "DD-RSH-CAM single point, with a search for lower states, in our DFT code, 2 runs (54 atoms): 1,847 to 2,175 s each on 8 vCPUs (Intel Xeon).", "DD-RSH-CAM relaxation, with a search for lower states, in our DFT code, 5 runs (54 atoms): 514 to 4,003 s each on 8 vCPUs (AMD EPYC, Intel Xeon).", "DD-RSH-CAM band edges of the host in our DFT code (2 atoms): 17 s on 16 vCPUs (AMD EPYC).", "HSE06 single point of a reference in our DFT code, 2 runs (2 to 3 atoms): 5 to 43 s each on 8 vCPUs (AMD EPYC).", "r²SCAN+rVV10 single point, with a search for lower states, in our DFT code, 3 runs (54 atoms): 86 to 123 s each on 8 vCPUs (AMD EPYC).", "r²SCAN+rVV10 single point of a reference in our DFT code, 2 runs (2 to 3 atoms): 4 to 8 s each on 8 vCPUs (AMD EPYC)."]}